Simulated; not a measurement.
{"formula": "Ti2Mn2IrPtAl2", "space_group": "P-4m2", "property": "magnetocrystalline anisotropy and orbital moments", "method": {"name": "r²SCAN with spin–orbit coupling, in the projected form, by second variation, summed by tetrahedra", "program": "dft", "known_error": "On 20 ferromagnetic metals in our tests, given their measured structures and orders, it had the measured easy direction for 16 and the anisotropy constant within a factor of two for 10, but another order can reverse its sign. r²SCAN has no unique form for spins that can tilt. On 60 random magnets with small cells, in the DFT code but with smearing, older PAW data and coarser k-meshes, the spin–orbit part in its multicollinear form, which we trust less, differed from the projected form's by a median of 21%, and had the other sign for 6. In the projected form, second variation came within 10% of self-consistent runs for 56 of the 58 of those that had both."}, "notes": ["With so heavy an element, second variation can be a third off a self-consistent result.", "The anisotropy is for 0 K, and includes the dipolar energy. We haven't tested the orbital moments against measurements.", "The remaining notes are on the crystal's structure and ground state.", "r²SCAN can give a metal moments that are too large, or that the real one lacks, and can choose the wrong order."], "structure": {"cell": {"a": 4.293, "c": 6.101}, "sites": [["Ti", "2g", 0, 0.5, 0.2337], ["Mn", "1a", 0, 0, 0], ["Mn", "1c", 0.5, 0.5, 0.5], ["Ir", "1b", 0.5, 0.5, 0], ["Pt", "1d", 0, 0, 0.5], ["Al", "2g", 0, 0.5, 0.7594]], "relaxed_in": "r²SCAN", "starting_structure": "a calculated one from the Open Quantum Materials Database"}, "values": {"anisotropy_constant_MJ_per_m3": 1.74, "anisotropy_energy_meV_per_magnetic_atom": 1.2, "easy_axis": "c", "direction_is_clear_of_the_k_point_error": true, "orbital_moments_μB": {"spins along c": {"Mn2": 0.044, "Ir": 0.002}, "spins along a": {"Mn2": 0.032, "Ir": 0.007}}}, "ground_state": {"method": "r²SCAN", "program": "dft", "energy_above_hull_meV_per_atom": 28, "magnetic_order": "antiferromagnetic"}, "notes_on_the_results": {"notes": ["In the calculated order, spins are opposed in all of the Mn2–Mn2 pairs at 4.29 Å and in none at 6.07 Å. An element's sites are numbered as they come in the structure. The real crystal's pattern can be another.", "Spin–orbit coupling is added to the collinear state by second variation. In r²SCAN the spin moments within atomic spheres are Mn2 ±3.62, Ir ±0.08 μB.", "The easy axis is c. Spins at right angles to it, along a, cost 1.22 meV per magnetic atom more, so K = 1.74 MJ/m³, to within about 0.15 from the k-points and how they are summed.", "In meV per magnetic atom, the energy along a less that along c is made of +1.42 from spin–orbit coupling in second variation with smearing, −0.22 from removing the smearing and +0.02 from the dipolar fields between the atoms (without a sample's shape). Half the change in each element's spin–orbit energy is Ti −0.01, Mn +0.07, Ir +0.18, Pt +1.12, Al +0.00. That splits what two elements cause together equally between them, and would add up to the first part if second order were exact.", "Orbital moments are means over a site's atoms, projected on orthogonalised (Löwdin) atomic orbitals, in second variation, and positive where parallel to the atom's spin.", "The dipolar part is summed over the spin density of the run without spin–orbit coupling. It leaves out each atom's field on itself, taking an atom to be all the points that lie nearest to it.", "In its projected form, r²SCAN sees the spin density only along the direction that is being tested, so a tilt of the spins away from that direction has no exchange field.", "The finest k-mesh has 5,832 points. The directions' energies are summed on it by tetrahedra, which have no smearing but converge more slowly with the k-mesh. The density, the spin and orbital moments and the elements' shares have a Gaussian smearing of 0.1 eV. The PAW data and the cutoff, of 627 eV, are the defaults of the DFT code."]}, "run_times": {"this_property": ["r²SCAN single point (16 atoms, 216 k-points, spin-polarised): 51 s on 8 vCPUs (Intel Xeon).", "NumPy and SciPy, dipolar sum over the spin density: 9 s on 8 vCPUs (Intel Xeon).", "r²SCAN single point with force-theorem magnetic anisotropy, continued from the converged state, 2 runs (16 atoms, 216 k-points, spin-polarised): 8.1 min (1,728-point k-mesh for the non-self-consistent bands) and 22 min (5,832-point k-mesh for the non-self-consistent bands) on 8 vCPUs (Intel Xeon).", "Together these used 4.1 vCPU-hours."]}}